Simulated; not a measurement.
{"formula": "Mg3Co2Ga", "space_group": "Fd-3m", "property": "Bader charges", "method": {"name": "r²SCAN, with Bader's analysis of the density", "program": "our DFT code", "known_error": "In our tests on over 100 crystals, our DFT code's and VASP's mean charges of an element differed by 0.01 e in the median, and by about 0.3 e at most, in perchlorates, where our DFT code's match a calculation with all the electrons."}, "notes": ["Sites are numbered by element in the order of the structure's list, and are given only where an element's atoms differ by 0.05 e or more.", "A range is over the atoms of one site, which the magnetic order or its distortion makes unlike.", "A Bader charge is not an oxidation state: in a salt it's usually smaller, and in an alloy it also counts how the atoms share the space.", "Our own script averages the atoms' charges, and gives any maximum of the density on a bond between two like atoms of a non-metal or metalloid to those atoms.", "Electrons between the atoms, as in an electride, count as an atom's unless the density has a maximum there.", "The remaining notes are on the crystal's structure and ground state.", "r²SCAN puts the magnetic metals Cr, Fe and Co too low in energy beside many of their compounds, so one that has been made can seem unstable, most of all where that element is among its competing phases.", "r²SCAN can give a metal moments that are too large, or that the real one lacks, and can choose the wrong order."], "caution": "The crystal's structure or ground state is in some doubt; see the notes after the results.", "values": {"mean_charges_e": {"Mg": 1.42, "Co": -1.83, "Ga": -0.6}, "charges_of_unlike_sites_e": {"Co": {"from": -1.9, "to": -1.81}}, "mean_basin_volumes_Å3": {"Mg": 7.6, "Co": 27.2, "Ga": 18.2}}, "structure": {"origin_choice": 2, "cell": {"a": 11.515}, "sites": [["Mg", "48f", 0.4288, 0.125, 0.125], ["Co", "32e", 0.2033, 0.2033, 0.2033], ["Ga", "16c", 0, 0, 0]], "relaxed_in": "r²SCAN", "starting_structure": "a guess, made by putting other elements into another crystal's structure, and relaxing or resizing it with learned potentials"}, "ground_state": {"method": "r²SCAN", "program": "our DFT code", "energy_above_hull_meV_per_atom": 52, "magnetic_order": "ferrimagnetic"}, "notes_on_the_results": {"notes": ["The remaining notes are on the crystal's structure and ground state.", "In its magnetic order, a distortion strains the crystal by up to 1.2% and shifts atoms by up to 0.05 Å, which is averaged out in the structure that is given."]}, "run_times": {"this_property": ["Our DFT code, r²SCAN single point with Bader charges (24 atoms, 6×6×6 k-mesh, spin-polarised): 1.7 min on 16 vCPUs (Intel Xeon)."]}}